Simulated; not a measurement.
{"material": "amorphous Ti₇₀Al₃₀ oxide", "family": "amorphous high-κ oxides", "design": {"base": "Ti", "second": "Al", "second_percent": 30, "third": null, "third_percent": 0, "fourth": null, "fourth_percent": 0, "nitrogen": 0}, "nominal_atomic_percent": {"Al": 10.53, "O": 64.91, "Ti": 24.56}, "method": "One cell of this glass, which learned potentials quenched from the melt and DFT then relaxed. One cell's values scatter about the glass's. Springs kept the hot anions from pairing. So fast a quench leaves more disorder than a real glass has, and the composition may really crystallise or unmix. VASP then calculated the cells in r²SCAN+rVV10 at one k-point, without spin. A cell counts as relaxed if no force is over 0.15 eV/Å. A learned potential proposes how the ions follow a strain or a field, and directions in which it slides are pinned. That can leave one cell's modulus a fifth too high. The moduli are Voigt's averages, an upper bound. Neighbours are counted within 1.32 times the cation's usual distance to its three nearest anions, and their means are over the cations. The mean bond length averages each kind of bond's median. The formation energy is from the elements' crystals and molecules, whose runs had their own cutoff and k-meshes, with no correction. The electrons' responses are plain r²SCAN's. The spectrum is of independent electrons on a finer mesh, with the empty bands raised by HSE06's shift. Tauc's line is fitted where α is 30,000 to 200,000 per cm, and no gap is given where it ends well below the cells' lowest transitions. The index is at 633 nm, from ε∞ in a finite field, with that spectrum's dispersion.", "check_against_measurements": {"summary": "Against measurements on dense films and bulk glasses of oxides and oxynitrides, this method's mean error, and its root-mean-square error in a change, were: density 1% low and 5% (45 cases); Young's modulus 18% low and 21% (29 cases); index 1% high and 3% (34 cases); dielectric constant κ 3% low and 37% (76 cases); Tauc gap 13% low and 23% (31 cases, and 1 with no value). Over amorphous materials of all sorts, they were 1% high and 2% for 50 bond lengths, and 1% high and 13% for 53 coordination numbers. No formation energy or thermal conductivity was compared.", "properties": {"density": {"bar": "met", "least_change_taken_as_resolved": "12%"}, "Young's modulus": {"bar": "missed, with an error in a change of 21% (23% among films), against a bar of 11% and 64% for predicting no change", "least_change_taken_as_resolved": "26%"}, "refractive index": {"bar": "missed, with an error in a change of 4.1% among films, against a bar of 3.5% and 19% for predicting no change", "least_change_taken_as_resolved": "7%"}, "dielectric constant κ": {"bar": "missed, with an error in a change of 37% (45% among films), against a bar of 15% and 90% for predicting no change", "least_change_taken_as_resolved": "57%"}, "Tauc gap": {"bar": "missed, with an error in a change of 23%, against a bar of 9% and 39% for predicting no change", "least_change_taken_as_resolved": "26%"}, "mean bond length": {"bar": "missed, with an error in a change of 2.7% among films, against a bar of 2% and 22% for predicting no change", "least_change_taken_as_resolved": "4%"}, "mean coordination number": {"bar": "missed, with an error in a change of 13% (15% among films), against a bar of 10% and 69% for predicting no change", "least_change_taken_as_resolved": "17%"}}}, "atoms_in_the_cell": {"Al": 10, "O": 63, "Ti": 24}, "density_g_per_cm3": 3.644, "youngs_modulus_gpa": 118.41, "mean_coordination": 5.265, "mean_bond_length_angstrom": 1.9, "formation_energy_ev_per_atom": -3.263, "static_dielectric_constant": 20.089, "refractive_index": 2.189, "tauc_gap_ev": 4.161, "bulk_modulus_gpa": 98.972, "shear_modulus_gpa": 45.521, "electronic_dielectric_constant": 4.55, "hse06_gap_between_levels_at_gamma_ev": 4.198, "failures": [], "structure_from_the_learned_potential": {"cubic_cell_side_angstrom": 10.328, "positions_angstrom": {"Al": [[2.233, 9.055, 5.211], [2.43, 1.984, 5.923], [8.617, 6.596, 1.328], [1.867, 4.408, 8.04], [1.358, 3.689, 4.12], [4.905, 0.781, 10.278], [5.758, 6.221, 9.135], [0.597, 5.682, 2.44], [5.941, 8.291, 1.466], [9.476, 7.71, 4.372]], "O": [[2.792, 3.169, 7.233], [4.549, 7.176, 8.213], [9.828, 8.332, 8.074], [5.548, 3.155, 4.865], [9.605, 5.87, 8.365], [7.042, 0.81, 6.772], [3.316, 7.397, 5.203], [6.96, 6.779, 2.09], [1.394, 0.84, 8.464], [10.19, 5.588, 0.783], [7.391, 9.285, 1.82], [0.764, 2.876, 5.623], [7.976, 3.898, 6.503], [6.296, 0.139, 9.344], [6.981, 6.158, 7.815], [1.248, 2.109, 3.043], [5.256, 8.992, 6.679], [9.505, 9.912, 6.106], [6.144, 0.377, 4.012], [5.425, 4.848, 10.15], [3.162, 3.661, 1.747], [5.04, 9.919, 1.29], [5.712, 3.068, 7.844], [1.549, 0.482, 5.46], [0.446, 3.591, 8.803], [3.968, 1.536, 2.78], [4.48, 5.201, 6.568], [8.138, 3.154, 9.249], [8.795, 7.966, 0.168], [3.394, 1.883, 10.238], [4.375, 5.365, 3.523], [8.442, 1.087, 1.75], [10.261, 4.098, 3.073], [3.938, 9.896, 9.078], [2.515, 10.271, 1.519], [6.001, 7.748, 10.075], [10.222, 9.438, 1.841], [8.63, 3.596, 1.254], [1.531, 5.841, 7.105], [5.755, 2.364, 0.376], [4.629, 7.924, 2.662], [9.16, 0.273, 9.406], [6.169, 6.674, 5.211], [3.879, 9.858, 4.734], [9.134, 6.708, 5.849], [0.716, 8.008, 5.117], [9.615, 6.856, 2.842], [1.585, 8.563, 10.03], [2.83, 4.676, 9.469], [9.338, 1.684, 7.364], [7.426, 8.653, 7.947], [7.719, 5.082, 4.219], [2.326, 8.751, 3.326], [3.043, 3.194, 4.655], [4.131, 1.393, 6.343], [6.089, 4.036, 2.355], [2.036, 8.639, 7.082], [7.825, 5.663, 10.222], [8.292, 8.954, 4.192], [0.492, 1.981, 0.669], [1.769, 5.444, 3.835], [9.112, 1.467, 4.048], [1.934, 6.838, 1.849]], "Ti": [[3.124, 6.745, 3.42], [2.219, 9.506, 8.661], [0.498, 7.244, 6.881], [7.473, 2.611, 7.591], [7.789, 0.088, 3.372], [9.733, 2.447, 2.239], [4.684, 7.002, 6.352], [0.051, 1.766, 9.11], [3.919, 3.694, 0.067], [8.562, 10.086, 7.566], [5.383, 0.244, 5.733], [3.938, 9.855, 2.86], [9.412, 4.63, 9.741], [6.284, 5.734, 3.43], [8.437, 7.25, 8.788], [5.605, 8.997, 8.589], [7.652, 5.637, 6.008], [1.486, 8.667, 1.54], [4.511, 3.279, 3.405], [10.112, 1.268, 5.575], [8.812, 9.835, 0.759], [4.578, 3.423, 6.485], [2.378, 1.814, 1.627], [6.844, 3.73, 0.648]]}}, "structure_relaxed_by_dft": {"cubic_cell_side_angstrom": 10.34, "positions_angstrom": {"Al": [[2.245, 9.063, 5.221], [2.444, 1.992, 5.921], [8.62, 6.605, 1.336], [1.868, 4.411, 8.044], [1.355, 3.703, 4.126], [4.934, 0.777, 10.3], [5.749, 6.22, 9.153], [0.591, 5.689, 2.442], [5.927, 8.297, 1.476], [9.49, 7.708, 4.394]], "O": [[2.8, 3.166, 7.246], [4.563, 7.201, 8.23], [9.822, 8.354, 8.065], [5.555, 3.224, 4.87], [9.62, 5.894, 8.414], [7.045, 0.798, 6.819], [3.319, 7.418, 5.203], [6.967, 6.799, 2.107], [1.411, 0.83, 8.482], [10.178, 5.593, 0.795], [7.363, 9.307, 1.831], [0.773, 2.88, 5.625], [7.998, 3.895, 6.512], [6.354, 0.086, 9.437], [6.988, 6.157, 7.839], [1.248, 2.12, 3.039], [5.263, 8.994, 6.684], [9.52, 9.934, 6.093], [6.204, 0.439, 4.047], [5.43, 4.827, 10.139], [3.144, 3.676, 1.736], [5.005, 9.921, 1.305], [5.734, 3.061, 7.844], [1.571, 0.482, 5.477], [0.449, 3.6, 8.808], [3.966, 1.54, 2.773], [4.461, 5.217, 6.598], [8.161, 3.166, 9.249], [8.782, 7.97, 0.164], [3.419, 1.884, 10.257], [4.366, 5.371, 3.524], [8.464, 1.079, 1.741], [10.272, 4.101, 3.067], [3.981, 9.943, 9.069], [2.481, 10.294, 1.517], [6.0, 7.744, 10.101], [10.209, 9.449, 1.797], [8.632, 3.575, 1.259], [1.521, 5.842, 7.111], [5.781, 2.346, 0.383], [4.607, 7.919, 2.657], [9.197, 0.277, 9.42], [6.171, 6.662, 5.226], [3.907, 9.859, 4.722], [9.14, 6.711, 5.867], [0.713, 8.025, 5.141], [9.624, 6.868, 2.853], [1.613, 8.568, 10.031], [2.835, 4.695, 9.471], [9.369, 1.675, 7.38], [7.437, 8.666, 7.951], [7.722, 5.092, 4.218], [2.302, 8.769, 3.332], [3.04, 3.195, 4.637], [4.155, 1.414, 6.309], [6.085, 4.057, 2.351], [2.051, 8.656, 7.098], [7.823, 5.658, 10.256], [8.313, 8.953, 4.192], [0.514, 1.993, 0.664], [1.757, 5.457, 3.849], [9.154, 1.451, 4.038], [1.924, 6.85, 1.854]], "Ti": [[3.113, 6.757, 3.421], [2.257, 9.52, 8.675], [0.501, 7.265, 6.902], [7.49, 2.598, 7.595], [7.819, 0.078, 3.37], [9.761, 2.44, 2.247], [4.686, 7.022, 6.361], [0.069, 1.767, 9.119], [3.916, 3.701, 0.058], [8.609, 10.08, 7.582], [5.402, 0.239, 5.73], [3.901, 9.87, 2.847], [9.416, 4.629, 9.755], [6.273, 5.747, 3.432], [8.416, 7.246, 8.798], [5.627, 9.0, 8.604], [7.662, 5.628, 6.002], [1.463, 8.678, 1.526], [4.514, 3.294, 3.407], [10.137, 1.269, 5.581], [8.771, 9.847, 0.738], [4.583, 3.438, 6.502], [2.375, 1.827, 1.617], [6.856, 3.728, 0.655]]}}, "run_times": ["melt and quench on the learned potential PET-MAD-S 1.6 (with VASP's single points, to correct its pressure), 6 runs (97 to 102 atoms): 3,220 to 7,972 s each on 4 vCPUs (AMD EPYC, Intel Xeon).", "r²SCAN+rVV10 relaxation in VASP, 6 runs (97 to 102 atoms): 790 to 5,693 s each on 16 vCPUs (AMD EPYC, Intel Xeon).", "r²SCAN response to a field in VASP, 4 runs (97 atoms): 751 to 1,903 s each on 16 vCPUs (AMD EPYC, Intel Xeon).", "r²SCAN+rVV10 force constants in VASP, 4 runs (97 atoms): 517 to 1,872 s each on 16 vCPUs (Intel Xeon).", "r²SCAN+rVV10 elastic constants in VASP, 6 runs (97 to 102 atoms): 797 to 3,746 s each on 16 vCPUs (AMD EPYC, Intel Xeon).", "HSE06 levels in VASP, 4 runs (97 atoms): 128 to 283 s each on 16 vCPUs (AMD EPYC, Intel Xeon).", "r²SCAN optical spectrum in VASP, 4 runs (97 atoms): 378 to 709 s each on 16 vCPUs (AMD EPYC, Intel Xeon).", "r²SCAN response to a field in VASP (again, by damped steps, as the Born charges had missed their sum rule) (97 atoms): 2,454 s on 16 vCPUs (AMD EPYC)."]}